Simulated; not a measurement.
{"formula": "In2Ge2O7", "space_group": "Fd-3m", "property": "point defect", "of": {"defect": "Mg on In's site"}, "method": {"name": "DD-RSH-CAM supercell at one k-point, with the atoms held where r²SCAN left them after a search in PBEsol, and corrected for its size", "program": "VASP 6.6.1, with our DFT code for the band gap and the permittivities, and pydefect 0.10.1 for the correction", "known_error": "Four deep acceptors' levels were 0.4 to 1.2 eV deeper than measured."}, "notes": ["Charges from +1 to −1 were calculated, in a supercell of 88 atoms whose images lie 9.7 Å apart. There, at one mean-value k-point, away from Γ, VASP relaxed eight defect structures with PBEsol, and then, with r²SCAN, the best at each charge that the defect held. A relaxation stops, often at its first step in the second functional, once it is predicted to gain under 4 meV more in the first or 8 meV in the second, and that gain is counted. One that runs out of steps may have up to 50 meV left. The size correction (after Kumagai and Oba) uses a static permittivity of 19.8.", "VASP then ran DD-RSH-CAM on four of the defect's structures and on the perfect cell, with the atoms held. Those are the states that were stable in r²SCAN or might become so, and the hybrid hasn't tested any other charge. The valence-band top is the perfect cell's highest level, moved by r²SCAN's step from its k-point to the true top, and the gap of 4.1 eV is DD-RSH-CAM's by our DFT code. DD-RSH-CAM's share of exact exchange falls from 100% at short range to 23% at long range, which is the inverse of the crystal's electronic permittivity, and is half way between at 0.3 Å.", "Only the nearest neighbours are listed, so longer bonds may be left out.", "In our tests on nine oxides of Zn, Cd or main-group metals, DD-RSH-CAM's gap was always wider than the measured one, by 0.7 eV on average. So this gap may be too wide, and levels may lie nearer one edge or both than is given.", "The remaining notes are on the crystal's structure and ground state.", "The gap of an oxide of Zn, Cd, In or tetravalent Sn in r²SCAN is often half the real one."], "caution": "Some of these results are doubtful; see the notes after them.", "structure": {"origin_choice": 2, "cell": {"a": 9.738}, "sites": [["In", "16c", 0, 0, 0], ["Ge", "16d", 0.5, 0.5, 0.5], ["O", "8a", 0.125, 0.125, 0.125], ["O", "48f", 0.4214, 0.125, 0.125]], "relaxed_in": "r²SCAN", "starting_structure": "a calculated one from the Materials Project"}, "values": {"host_band_gap_eV": 4.15, "stable_charges": [0, -1], "further_charges_may_be_stable": true, "transition_levels": [{"charges": "0/-1", "above_valence_band_eV": 1.62, "below_conduction_band_eV": 2.53}]}, "ground_state": {"method": "r²SCAN", "program": "our DFT code", "energy_above_hull_meV_per_atom": 0, "magnetic_order": "none"}, "notes_on_the_results": {"notes": ["As the Fermi level rises through the gap, the defect's charge goes from 0 to −1. (0/−1) lies 1.62 eV above the valence-band top and 2.53 eV below the conduction-band bottom. No positive state was found to be stable in the gap (but no starting structure put a second hole into the first one's distortion).", "Counting from the valence-band top, the study from r²SCAN's energies, in HSE06's gap of 3.1 eV, has (0/−1) at 0.95 eV. That puts (0/−1) 2.14 eV below HSE06's conduction-band bottom. That study's energy at a charge of 0 isn't plain r²SCAN's, whose self-interaction tends to spread a carrier. The trapped hole's energy is taken from its orbital, as calculated in the same structure without that carrier.", "At a charge of −1, it has 8 O at 2.02 to 2.47 Å, where In had 8 O at 2.11 to 2.40 Å. At a charge of 0, with one unpaired electron and 74% of the atoms' spin on one O, it has 7 O at 2.04 to 2.57 Å, where In had 8 O at 2.11 to 2.40 Å (of which 1 O is now 2.84 Å away), and lies 0.3 Å off the site.", "At a charge of 0, DD-RSH-CAM leaves a force of 1.2 eV/Å, net of any in the perfect cell, on an atom, so that state might gain up to some tenths of an eV by relaxing. With self-interaction taken out, the study in r²SCAN traps a hole 0.95 eV from the valence-band top, at a charge of 0. Methods can differ by half an eV or more on such a carrier, even on one structure."]}, "run_times": {"this_property": ["Our DFT code, r²SCAN DFPT permittivity and Born charges with their ground state (22 atoms, 4×4×4 k-mesh, further k-points of its own for the field's response): 1.9 min on 4 vCPUs (Intel Xeon Platinum 8259CL).", "Our DFT code, RPA@r²SCAN dielectric matrix at one q-point with its ground state (22 atoms, 4 k-points, 963 empty bands, 150 eV screening cutoff): 11 s on 16 vCPUs (AMD EPYC).", "Our DFT code, DD-RSH-CAM single point (22 atoms, 4×4×4 k-mesh): 31 s on 16 vCPUs (AMD EPYC).", "Our DFT code, DD-RSH-CAM's screened stand-in single point with band energies (22 atoms, 4×4×4 k-mesh, bands at 1 k-point): 56 s on 16 vCPUs (Intel Xeon).", "Our DFT code, r²SCAN single point (22 atoms, 4×4×4 k-mesh): 5 s on 4 vCPUs (AMD EPYC 9R45).", "Our DFT code, HSE06 single point with band energies (22 atoms, 4×4×4 k-mesh, bands at 1 k-point): 37 s on 16 vCPUs (AMD EPYC).", "Our DFT code, r²SCAN single point with band energies (22 atoms, 5×5×5 k-mesh, bands at 4 k-points): 7 s on 4 vCPUs (AMD EPYC 9R45).", "Our DFT code, r²SCAN DFPT Γ-point phonons, permittivity and Born charges with their ground state (22 atoms, 4×4×4 k-mesh, further k-points of its own for the field's response): 2.2 min on 4 vCPUs (Intel Xeon).", "pydefect, finite-size charge corrections, 18 runs: 2 to 4 s each on 4 vCPUs (AMD EPYC), summing to 43 s.", "Its runs, timed or not, include those on the perfect crystal, and the semilocal search for the defect's structures."]}}